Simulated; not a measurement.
{"formula": "La3Pd2Ag9", "space_group": "Immm", "property": "Bader charges", "method": {"name": "r²SCAN, with Bader's analysis of the density", "program": "our DFT code", "known_error": "In our tests on over 100 crystals, our DFT code's and VASP's mean charges of an element differed by 0.01 e in the median, and by about 0.3 e at most, in perchlorates, where our DFT code's match a calculation with all the electrons."}, "notes": ["Sites are numbered by element in the order of the structure's list, and are given only where an element's atoms differ by 0.05 e or more.", "A Bader charge is not an oxidation state: in a salt it's usually smaller, and in an alloy it also counts how the atoms share the space.", "Our own script averages the atoms' charges, and gives any maximum of the density on a bond between two like atoms of a non-metal or metalloid to those atoms.", "Electrons between the atoms, as in an electride, count as an atom's unless the density has a maximum there."], "structure": {"cell": {"a": 4.668, "b": 9.906, "c": 13.016}, "sites": [["La", "2a", 0, 0, 0], ["La", "4i", 0, 0, 0.3098], ["Pd", "4h", 0, 0.172, 0.5], ["Ag", "2d", 0.5, 0, 0.5], ["Ag", "8l", 0, 0.2756, 0.1221], ["Ag", "8l", 0, 0.3602, 0.334]], "relaxed_in": "r²SCAN", "starting_structure": "a calculated one from the Alexandria database"}, "values": {"mean_charges_e": {"La": 1.57, "Pd": -0.54, "Ag": -0.4}, "charges_of_unlike_sites_e": {"Ag1": -0.22, "Ag2": -0.36, "Ag3": -0.5}, "mean_basin_volumes_Å3": {"La": 22.9, "Pd": 19.9, "Ag": 21.4}}, "ground_state": {"method": "r²SCAN", "program": "our DFT code", "energy_above_hull_meV_per_atom": 48, "magnetic_order": "none"}, "run_times": {"this_property": ["Our DFT code, r²SCAN single point with Bader charges (14 atoms, 288 k-points): 29 s on 16 vCPUs (Intel Xeon)."]}}